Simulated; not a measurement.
{"material": "amorphous SiO₂/largely crystalline HfO₂ with an oxide layer of 50% Lu and 50% V", "family": "dipole layers between amorphous silica and largely crystalline hafnia", "design": {"dopant": "V", "codopant": "Lu", "share": 50}, "added_cations_1e14_per_cm2": {"Lu": 3.63, "V": 3.63}, "method": "Learned potentials made this structure. NEP89 quenched the two films, and PET-MAD relaxed them, and then, with every mass set to 25 u, melted the middle of the stack at 5000 K, held it at 3200 K for 4.5 ps, cooled it to 1400 K in 9 ps and then to 100 K, and relaxed it. r²SCAN at 500 eV (PAW, Γ point, dipole correction) then relaxed it for up to 12 steps, towards 0.12 eV/Å. Atoms tagged 0 stayed where the potentials put them, and those tagged 2 moved as one body. The undoped stacks' and crystalline oxides' values were calculated beforehand in the DFT code, with the same PAW files. A threshold shift is the vacuum step of a blank, which is the same stack with a layer of HfO₂, less this stack's.", "check_against_measurements": "This method missed its check: for six elements, differences between mean shifts were 0.32 V off, where 0.25 was allowed and predicting no change gives 0.44. That supports a large change's direction, and not its size. The other quantities are unchecked. No measured shift was compared for Lu. No measured shift was compared for V.", "limits": "There is no silicon channel, gate metal or fixed charge, and the layer was put at the interface by hand. The potentials have no explicit long-range electrostatics. PET-MAD's energies favour large dipoles more than r²SCAN's do, so it probably exaggerates differences between layers. The slab's free faces can set its gap. The melt's height is fixed by an assumed volume for each oxide, which the added thickness mostly repeats.", "note": "This is one small glass. Its step scatters from glass to glass by 0.6 to 1.2 V, depending on the layer, so only the mean of many is a prediction. A state's shares are as the DFT code divides it among the atoms, and another division would give other shares.", "zero_of_the_shifts": "The blank only adds HfO₂ to HfO₂, which should shift nothing, yet its vacuum step lies 0.26 ± 0.05 V from that of the stack with no layer, for an unknown cause. So the zero of these shifts is unsure by about that much, and those from the blank were mostly more negative than the measured ones. This layer's mean shift is negative from the blank and positive from the stack with no layer, so the calculation doesn't show which way it moves a threshold.", "threshold_shift_of_all_cells_V": {"mean": -0.132, "standard_error": 0.076, "cells": 128, "mean_from_the_stack_with_no_layer": 0.132}, "r2SCAN": {"vacuum_step_hafnia_less_silica_eV": -1.257, "slab_gap_eV": 1.244, "highest_filled_state_shares": {"O": 0.92, "Si": 0.02, "Hf": 0.0, "V": 0.0, "Lu": 0.06}, "lowest_empty_state_shares": {"O": 0.26, "Si": 0.02, "Hf": 0.0, "V": 0.72, "Lu": 0.0}, "threshold_shift_V": -0.583, "largest_force_left_eV_per_angstrom": 0.223, "dopants": {"Lu": {"effective_coordination_number": 5.6, "oxygen_bond_angstrom": 2.211, "share_of_its_oxygens_on_Si": 0.5, "share_of_its_oxygens_on_Hf": 0.5}, "V": {"effective_coordination_number": 3.63, "oxygen_bond_angstrom": 1.7, "share_of_its_oxygens_on_Si": 0.23, "share_of_its_oxygens_on_Hf": 0.38}}, "Si_O_Si_bridges": 40, "oxygens_on_one_Si": 17, "O_O_bonds": 0}, "structure_from_the_learned_potentials": {"cell_angstrom": [10.5, 10.5, 30.0], "elements": "O Si O Si O O Si Si O Si O Si O O O O Si O O O O Si Si O O O Si O O O O O Si O O O O Si O O O O Si O O Si Si Si O O O Si O O Si O O O O O O Si Si O O O O O Si Si Si Si O Hf O O Hf O O O Hf Hf O O O Hf O Hf O Hf O O Hf O O O O Hf O O O O O Hf Hf O O Hf Hf O O Hf Hf O Hf O O Hf O O O O O O O O Hf O Hf O Hf O O O O O O Hf O O O Hf Hf Hf O O O V O Lu O O Lu O O O O O O V O O Lu O Lu V O V", "tags": "001110000111110001010111100110010101011101101011111100110110000000000011112222222112121111212222121111112121222222222121111222211122121211112111111111111111111111111111", "positions_angstrom": [[10.264, 2.8, 5.6], [2.263, 7.018, 7.144], [4.558, 8.711, 13.186], [8.94, 1.969, 14.014], [4.019, 7.761, 10.78], [3.798, 2.827, 8.389], [10.419, 5.594, 7.64], [8.931, 3.667, 6.108], [3.517, 6.931, 6.141], [2.932, 5.427, 12.391], [5.541, 1.776, 10.208], [3.876, 2.057, 9.889], [9.691, 4.196, 11.803], [3.69, 0.372, 9.887], [2.628, 7.058, 8.724], [5.298, 7.05, 7.965], [6.586, 6.3, 8.557], [8.275, 2.055, 12.509], [7.691, 7.498, 8.622], [9.481, 6.665, 10.806], [1.378, 5.684, 6.961], [1.442, 9.602, 14.887], [5.193, 8.279, 11.776], [8.776, 2.711, 10.015], [2.712, 8.588, 15.117], [4.754, 1.205, 6.448], [3.985, 2.627, 6.785], [5.863, 9.554, 11.01], [7.338, 8.981, 17.053], [5.816, 10.239, 8.418], [1.142, 0.468, 6.23], [6.154, 6.961, 12.045], [9.658, 3.0, 8.67], [4.992, 7.344, 15.395], [2.437, 2.69, 6.236], [1.635, 4.477, 12.701], [10.167, 6.987, 8.416], [5.941, 5.429, 11.476], [2.924, 2.598, 11.031], [8.64, 0.643, 14.808], [7.506, 3.908, 5.322], [1.452, 8.58, 10.718], [5.326, 0.155, 9.924], [3.308, 9.922, 7.54], [0.145, 8.876, 14.276], [5.055, 7.336, 6.378], [0.485, 9.781, 10.138], [9.124, 7.609, 9.468], [6.133, 5.596, 9.903], [7.068, 4.285, 11.807], [9.472, 9.109, 9.917], [3.861, 7.786, 14.354], [1.452, 8.335, 6.636], [1.031, 9.946, 8.636], [2.531, 7.503, 10.258], [0.499, 0.544, 11.084], [5.306, 8.948, 6.154], [2.013, 6.173, 11.145], [4.411, 4.959, 11.872], [5.923, 6.235, 5.512], [10.247, 4.506, 8.822], [1.723, 9.815, 7.215], [6.281, 4.722, 6.083], [6.855, 5.044, 7.573], [4.933, 3.802, 6.155], [8.547, 2.899, 7.491], [9.44, 5.187, 6.418], [0.447, 2.175, 8.085], [0.943, 2.064, 6.515], [4.836, 10.209, 7.112], [9.2, 6.54, 16.919], [8.334, 3.286, 11.478], [4.16, 5.245, 20.995], [0.784, 4.18, 18.964], [0.696, 6.39, 24.614], [0.69, 8.832, 24.676], [9.445, 2.444, 24.253], [2.441, 6.439, 22.656], [4.191, 6.389, 24.613], [2.442, 1.192, 22.672], [2.441, 7.685, 24.245], [4.055, 3.883, 19.431], [9.659, 5.392, 19.084], [9.442, 9.164, 22.863], [5.924, 4.747, 19.219], [5.944, 2.444, 24.254], [4.218, 7.69, 20.644], [5.894, 1.198, 20.543], [7.856, 5.935, 17.696], [2.409, 6.737, 20.444], [5.939, 6.443, 22.655], [3.086, 1.464, 16.433], [0.694, 5.026, 23.138], [2.442, 3.91, 22.856], [7.693, 8.832, 24.678], [0.693, 3.588, 24.672], [7.742, 10.498, 21.05], [9.442, 7.688, 24.246], [4.299, 2.486, 20.869], [0.565, 7.924, 20.352], [7.791, 7.684, 20.298], [1.938, 0.362, 14.015], [2.16, 2.804, 19.522], [9.553, 6.659, 20.63], [4.192, 10.278, 23.154], [4.165, 10.432, 20.994], [9.445, 6.44, 22.659], [6.486, 7.143, 16.655], [7.694, 10.28, 23.156], [5.944, 3.914, 22.859], [7.694, 1.146, 24.631], [2.443, 2.441, 24.254], [0.692, 10.278, 23.154], [9.446, 3.91, 22.854], [7.696, 5.026, 23.135], [0.696, 1.144, 24.63], [4.19, 8.83, 24.674], [9.336, 1.189, 20.513], [4.194, 1.144, 24.629], [6.089, 10.171, 19.242], [2.5, 5.292, 19.046], [7.454, 2.434, 20.23], [2.41, 7.883, 18.645], [5.944, 9.168, 22.866], [7.696, 3.589, 24.668], [5.943, 1.196, 22.672], [5.942, 7.686, 24.245], [4.778, 10.113, 16.992], [7.745, 9.194, 18.986], [9.758, 7.877, 17.745], [4.192, 5.026, 23.137], [2.441, 9.164, 22.863], [7.756, 5.258, 20.989], [9.443, 1.19, 22.673], [0.671, 0.456, 21.041], [7.691, 6.391, 24.609], [0.837, 9.813, 16.5], [2.554, 1.158, 20.572], [0.754, 5.3, 21.006], [8.356, 7.191, 15.636], [4.192, 3.587, 24.67], [7.942, 4.154, 19.217], [0.883, 9.14, 18.449], [5.884, 6.474, 20.405], [4.963, 1.883, 18.561], [8.313, 3.342, 14.769], [2.53, 3.76, 14.894], [4.74, 1.229, 16.964], [7.685, 3.161, 17.427], [0.433, 4.415, 14.728], [9.805, 2.894, 19.532], [3.834, 3.922, 17.293], [1.549, 1.682, 12.467], [2.357, 10.448, 18.982], [10.325, 6.185, 13.324], [5.733, 7.466, 18.548], [3.17, 6.493, 13.58], [10.324, 5.556, 16.386], [6.283, 4.875, 15.876], [0.071, 5.677, 11.82], [9.474, 10.292, 18.988], [1.033, 3.418, 17.026], [9.198, 9.306, 15.685], [5.813, 2.028, 15.793], [4.183, 9.104, 19.024], [2.63, 3.156, 16.43], [10.491, 2.471, 13.866], [6.969, 3.393, 15.934]]}, "structure_after_r2SCAN": {"cell_angstrom": [10.5, 10.5, 30.0], "elements": "O Si O Si O O Si Si O Si O Si O O O O Si O O O O Si Si O O O Si O O O O O Si O O O O Si O O O O Si O O Si Si Si O O O Si O O Si O O O O O O Si Si O O O O O Si Si Si Si O Hf O O Hf O O O Hf Hf O O O Hf O Hf O Hf O O Hf O O O O Hf O O O O O Hf Hf O O Hf Hf O O Hf Hf O Hf O O Hf O O O O O O O O Hf O Hf O Hf O O O O O O Hf O O O Hf Hf Hf O O O V O Lu O O Lu O O O O O O V O O Lu O Lu V O V", "tags": "001110000111110001010111100110010101011101101011111100110110000000000011112222222112121111212222121111112121222222222121111222211122121211112111111111111111111111111111", "positions_angstrom": [[10.264, 2.8, 5.6], [2.263, 7.018, 7.144], [4.696, 8.752, 13.131], [9.294, 1.932, 13.882], [4.11, 7.86, 10.706], [3.798, 2.827, 8.389], [10.419, 5.594, 7.64], [8.931, 3.667, 6.108], [3.517, 6.931, 6.141], [3.024, 5.508, 12.401], [5.635, 1.826, 10.143], [3.977, 2.119, 9.88], [9.773, 4.215, 11.753], [3.751, 0.436, 9.954], [2.628, 7.058, 8.724], [5.298, 7.05, 7.965], [6.586, 6.3, 8.557], [8.386, 2.098, 12.527], [7.691, 7.498, 8.622], [9.504, 6.685, 10.829], [1.378, 5.684, 6.961], [1.829, 9.557, 14.83], [5.298, 8.326, 11.711], [8.789, 2.704, 10.015], [3.084, 8.581, 15.228], [4.754, 1.205, 6.448], [3.985, 2.627, 6.785], [5.978, 9.621, 10.99], [7.75, 9.032, 16.813], [5.816, 10.239, 8.418], [1.142, 0.468, 6.23], [6.255, 7.004, 11.968], [9.658, 3.0, 8.67], [5.386, 7.315, 15.215], [2.437, 2.69, 6.236], [1.654, 4.658, 12.71], [10.167, 6.987, 8.416], [6.014, 5.45, 11.47], [3.078, 2.725, 11.026], [9.005, 0.621, 14.694], [7.506, 3.908, 5.322], [1.51, 8.606, 10.706], [5.392, 0.201, 9.92], [3.308, 9.922, 7.54], [0.588, 8.788, 14.156], [5.055, 7.336, 6.378], [0.498, 9.763, 10.133], [9.132, 7.6, 9.479], [6.148, 5.561, 9.888], [7.151, 4.317, 11.816], [9.49, 9.101, 9.928], [4.142, 7.781, 14.331], [1.452, 8.335, 6.636], [1.031, 9.946, 8.636], [2.606, 7.547, 10.246], [0.547, 0.536, 11.064], [5.306, 8.948, 6.154], [2.136, 6.247, 11.158], [4.494, 5.001, 11.894], [5.923, 6.235, 5.512], [10.247, 4.506, 8.822], [1.723, 9.815, 7.215], [6.281, 4.722, 6.083], [6.855, 5.044, 7.573], [4.933, 3.802, 6.155], [8.547, 2.899, 7.491], [9.44, 5.187, 6.418], [0.447, 2.175, 8.085], [0.943, 2.064, 6.515], [4.836, 10.209, 7.112], [9.64, 6.52, 17.061], [8.412, 3.316, 11.477], [4.475, 5.426, 20.67], [1.137, 4.364, 18.42], [1.084, 6.592, 24.304], [1.078, 9.034, 24.365], [9.833, 2.646, 23.943], [2.829, 6.641, 22.345], [4.579, 6.591, 24.302], [2.83, 1.394, 22.361], [2.829, 7.887, 23.934], [4.386, 4.064, 19.09], [10.057, 5.625, 18.799], [9.83, 9.366, 22.552], [6.274, 4.847, 18.998], [6.332, 2.646, 23.943], [4.615, 7.864, 20.36], [6.269, 1.362, 20.229], [8.151, 5.962, 17.612], [2.793, 6.881, 20.162], [6.327, 6.645, 22.344], [3.571, 1.473, 16.106], [1.083, 5.228, 22.827], [2.83, 4.112, 22.546], [8.081, 9.034, 24.367], [1.081, 3.79, 24.362], [8.147, 10.672, 20.736], [9.83, 7.89, 23.936], [4.665, 2.669, 20.51], [0.985, 8.185, 20.209], [8.139, 7.87, 20.058], [2.35, 0.274, 13.928], [2.496, 2.99, 19.156], [9.97, 6.909, 20.345], [4.58, 10.48, 22.843], [4.55, 10.627, 20.682], [9.833, 6.642, 22.348], [6.926, 7.184, 16.443], [8.082, 10.482, 22.846], [6.332, 4.116, 22.548], [8.082, 1.348, 24.32], [2.831, 2.643, 23.943], [1.08, 10.48, 22.844], [9.834, 4.112, 22.544], [8.084, 5.228, 22.825], [1.084, 1.346, 24.32], [4.579, 9.032, 24.364], [9.713, 1.41, 20.211], [4.582, 1.346, 24.319], [6.478, 10.32, 18.955], [2.827, 5.464, 18.696], [7.858, 2.593, 20.02], [2.752, 8.067, 18.428], [6.332, 9.37, 22.556], [8.084, 3.791, 24.358], [6.331, 1.398, 22.361], [6.33, 7.888, 23.934], [5.325, 10.219, 16.683], [8.154, 9.366, 18.743], [10.092, 7.957, 17.81], [4.58, 5.228, 22.826], [2.83, 9.366, 22.552], [8.157, 5.451, 20.705], [9.832, 1.392, 22.362], [1.06, 0.621, 20.687], [8.079, 6.593, 24.298], [1.133, 9.868, 16.366], [2.939, 1.376, 20.251], [1.121, 5.545, 20.716], [8.923, 7.127, 15.656], [4.58, 3.789, 24.359], [8.327, 4.315, 19.018], [1.26, 9.377, 18.371], [6.253, 6.628, 20.109], [5.4, 2.026, 18.218], [8.944, 3.376, 14.731], [2.89, 3.676, 14.504], [5.23, 1.329, 16.641], [7.999, 3.239, 17.259], [0.624, 4.294, 14.666], [10.184, 3.123, 19.2], [4.15, 4.036, 16.925], [1.856, 1.515, 12.352], [2.799, 10.648, 18.668], [10.249, 6.151, 13.37], [6.073, 7.559, 18.253], [3.331, 6.543, 13.598], [10.803, 5.497, 16.523], [6.795, 4.986, 15.585], [0.106, 5.715, 11.874], [9.837, 10.517, 18.691], [1.404, 3.298, 16.617], [9.608, 9.272, 15.543], [6.269, 2.179, 15.447], [4.576, 9.251, 18.724], [3.043, 3.137, 16.051], [10.842, 2.352, 13.62], [7.429, 3.488, 15.721]]}, "run_times": ["melt and quench of 2 cells with the learned potential PET-MAD, 64 runs (168 atoms): 2,407 to 5,410 s each on 4 vCPUs (AMD EPYC, Intel Xeon).", "r²SCAN relaxation, 128 runs (168 atoms): 108 to 1,601 s each on 16 vCPUs (AMD EPYC, Intel Xeon).", "HSE06 single point, 4 runs (168 atoms): 664 to 1,218 s each on 16 vCPUs (AMD EPYC, Intel Xeon)."]}